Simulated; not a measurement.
{"formula": "Zn2InGaO5", "space_group": "Cm", "property": "refractive index and optical absorption", "method": {"name": "r²SCAN by independent particles, moved to HSE06's gap, without excitons, local fields, phonons or spin–orbit coupling", "program": "dft", "known_error": "In our tests on 54 crystals with direct gaps over 1.2 eV, it missed the refractive index measured below the gap by 3% on average, while Abbe numbers were about a quarter too high, and absorption near the edge was often only half the measured."}, "notes": ["The onsets share the error of HSE06's gap. In our tests on 31 oxides and halides of Zn, Cd, Ga, In, Ge, Sn or Sb, HSE06's gap was nearly always narrower than the measured one, by 0.55 eV on average.", "The remaining notes are on the crystal's structure and ground state.", "The gap of an oxide of Zn, Cd, In or tetravalent Sn in r²SCAN is often half the real one."], "caution": "The crystal's structure or ground state is in some doubt; see the notes after the results.", "values": {"refractive_index_at_long_wavelengths": 1.93, "electronic_permittivity": 3.72, "refractive_index_at_589_nm": 1.99, "refractive_index_at_589_nm_by_polarisation": {"nearly perpendicular to the ab plane": 1.98, "along b": 1.99, "at 3° from a": 2.0}, "birefringence_at_long_wavelengths": 0.019, "birefringence_at_589_nm": 0.017, "abbe_number": null, "onset_of_direct_absorption_at_1_per_μm_eV": 2.92, "onset_above_band_gap_eV": 0.56, "onset_of_direct_absorption_at_10_per_μm_eV": 4.43, "direct_absorption_at_589_nm_per_μm": 0, "efficiency_of_an_ideal_solar_cell_0.5_μm_thick_by_direct_absorption_percent": 7.6}, "structure": {"cell": {"a": 17.254, "b": 3.294, "c": 23.09, "beta": 104.48}, "sites": [["Zn", "2a", 0, 0, 0], ["Zn", "2a", 0.0101, 0, 0.3823], ["Zn", "2a", 0.0729, 0, 0.8836], ["Zn", "2a", 0.0871, 0, 0.6122], ["Zn", "2a", 0.151, 0, 0.1157], ["Zn", "2a", 0.3331, 0, 0.0012], ["Zn", "2a", 0.3508, 0, 0.3904], ["Zn", "2a", 0.4236, 0, 0.6093], ["Zn", "2a", 0.4978, 0, 0.4991], ["Zn", "2a", 0.7397, 0, 0.8906], ["Zn", "2a", 0.8137, 0, 0.1154], ["Zn", "2a", 0.8308, 0, 0.4989], ["In", "2a", 0.0774, 0, 0.243], ["In", "2a", 0.2459, 0, 0.7528], ["In", "2a", 0.4133, 0, 0.2495], ["In", "2a", 0.581, 0, 0.7479], ["In", "2a", 0.7502, 0, 0.2532], ["In", "2a", 0.9158, 0, 0.7458], ["Ga", "2a", 0.1634, 0, 0.4987], ["Ga", "2a", 0.4022, 0, 0.8805], ["Ga", "2a", 0.4778, 0, 0.1082], ["Ga", "2a", 0.6657, 0, 0.9994], ["Ga", "2a", 0.6806, 0, 0.3809], ["Ga", "2a", 0.7607, 0, 0.617], ["O", "2a", 0.0308, 0, 0.1027], ["O", "2a", 0.0404, 0, 0.7958], ["O", "2a", 0.0614, 0, 0.5027], ["O", "2a", 0.1118, 0, 0.9985], ["O", "2a", 0.1232, 0, 0.7021], ["O", "2a", 0.1395, 0, 0.4047], ["O", "2a", 0.1781, 0, 0.2043], ["O", "2a", 0.2048, 0, 0.596], ["O", "2a", 0.3087, 0, 0.9034], ["O", "2a", 0.3203, 0, 0.2995], ["O", "2a", 0.3666, 0, 0.0969], ["O", "2a", 0.3754, 0, 0.7968], ["O", "2a", 0.3847, 0, 0.4969], ["O", "2a", 0.4499, 0, 0.0126], ["O", "2a", 0.4531, 0, 0.7006], ["O", "2a", 0.4679, 0, 0.404], ["O", "2a", 0.5065, 0, 0.196], ["O", "2a", 0.5288, 0, 0.595], ["O", "2a", 0.6321, 0, 0.9082], ["O", "2a", 0.6479, 0, 0.2978], ["O", "2a", 0.6952, 0, 0.0893], ["O", "2a", 0.7089, 0, 0.7996], ["O", "2a", 0.7139, 0, 0.5009], ["O", "2a", 0.7707, 0, 0.9937], ["O", "2a", 0.7859, 0, 0.7012], ["O", "2a", 0.7894, 0, 0.4016], ["O", "2a", 0.8417, 0, 0.2033], ["O", "2a", 0.8563, 0, 0.5968], ["O", "2a", 0.9586, 0, 0.9008], ["O", "2a", 0.9883, 0, 0.2938]], "relaxed_in": "r²SCAN", "starting_structure": "a calculated one from the Open Quantum Materials Database"}, "ground_state": {"method": "r²SCAN", "program": "dft", "energy_above_hull_meV_per_atom": 29, "magnetic_order": "none"}, "notes_on_the_results": {"notes": ["Every transition is moved up by 1.19 eV, which makes the least direct gap 2.40 eV, as in HSE06. The band gap in HSE06 is 2.36 eV, and without phonons nothing is absorbed between the two.", "The transition across r²SCAN's least direct gap, at Γ, is weak: its Kane energy 2|p|²/m is 0.10 eV, as a mean over polarisations. The first transition at that point whose mean Kane energy is 1 eV or more lies 2.01 eV higher.", "Direct absorption that is under 1 per μm, but can still matter in a thick piece, begins at the least direct gap of 2.40 eV.", "Some polarisation reaches 1 per μm at 2.55 eV, and at 3.05 eV all of them do, a spread of 0.49 eV. The first polarisation lies along b and the last at 29° from c, 90° apart. In between, the strongest absorption falls back to 1.1 per μm, at 2.84 eV.", "The mean index rises by 0.0624 from 656 to 486 nm, for an Abbe number of 15.8, which doesn't count, since the crystal absorbs at or near those wavelengths.", "Sunlight (AM1.5G) offers 8.1 mA/cm² above the band gap of 2.36 eV, of which a film 500 nm thick on a mirror, with no reflection at its front, absorbs 4.1. With only the radiative loss of a perfect absorber with that gap, a film's efficiency would be 7.6%.", "The remaining notes are on the crystal's structure and ground state.", "Another structure of this formula, one from the Materials Project in space group P6_3/mmc, lies 14 meV per atom below the crystal."]}, "run_times": {"this_property": ["HSE06 single point with band energies (54 atoms, 27 k-points, bands at 6 k-points): 1.9 min on 32 vCPUs (AMD EPYC).", "r²SCAN single point with independent-particle optics (54 atoms, 40 k-points, 20-point k-mesh for the optics, 384 bands, k·p interpolation between the k-points): 1.7 min on 16 vCPUs (AMD EPYC).", "r²SCAN single point with independent-particle optics (54 atoms, 40 k-points, 1 k-point for the optics, 67 empty bands): 77 s on 16 vCPUs (AMD EPYC).", "Together these used 1.8 vCPU-hours."]}}